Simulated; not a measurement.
{"formula": "Mg2InGa", "space_group": "P4/mmm", "property": "relaxed structure and formation energy", "method": {"name": "r²SCAN", "program": "dft", "known_error": "On alloys and other crystals with few anions or none in our tests, it missed measured formation enthalpies by 0.05 eV per atom and volumes by 1.5% on average. Its competing phases and elements may have used any of our builds. Put on one zero, their energies agreed within 0.13 meV per atom in nine of ten, but about one magnetic run in fifty ended in another state."}, "notes": ["The hull is built from a list of measured and predicted phases of these elements, in the same method. Most of those were relaxed by a learned potential and then loosely by DFT, which in a few left the potential's cell as it was.", "The states at the Fermi level are averaged over about 0.1 eV.", "The formation energy is relative to hcp Mg, tetragonal In and α-Ga."], "caution": "Some of these results are doubtful; see the notes after them.", "values": {"formation_energy_eV_per_atom": -0.131, "energy_above_hull_meV_per_atom": 24, "cohesive_energy_eV_per_atom": 2.3, "band_gap_eV": 0.0, "states_at_fermi_level_per_eV_per_atom": 0.36, "unenhanced_sommerfeld_coefficient_mJ_per_K2_per_mol_of_atoms": 0.85, "density_g_per_cm3": 4.7, "volume_Å3_per_atom": 20.62, "magnetic_order": "none", "dimensions_of_bonding": 3, "is_polar": false, "nearest_neighbours_Å": {"Mg–Ga": 2.92, "In–In": 3.14}, "neighbours": {"Mg": "4 Ga at 2.92 Å, 4 Mg at 3.14 Å and 4 In at 3.19 Å [cuboctahedron]", "In": "4 In at 3.14 Å and 8 Mg at 3.19 Å [cuboctahedron]", "Ga": "8 Mg at 2.92 Å and 4 Ga at 3.14 Å [cuboctahedron]"}, "lowest_mixture_of_other_formulas": [{"formula": "MgGa", "space_group": "Cmcm", "share_of_atoms": 0.5, "formation_energy_eV_per_atom": -0.173, "structure_is_by_analogy": true}, {"formula": "MgIn", "space_group": "P4/mmm", "share_of_atoms": 0.5, "formation_energy_eV_per_atom": -0.136, "structure_is_from": "the Materials Project"}], "energy_above_that_mixture_meV_per_atom": 24}, "structure": {"cell": {"a": 3.141, "c": 8.359}, "sites": [["Mg", "2g", 0, 0, 0.2733], ["In", "1c", 0.5, 0.5, 0], ["Ga", "1d", 0.5, 0.5, 0.5]], "relaxed_in": "r²SCAN", "before_relaxation": {"source": "a calculated one from the Alexandria database", "space_group": "P4/mmm", "cell": {"a": 3.479, "c": 7.105}, "sites": [["Mg", "2g", 0, 0, 0.2725], ["In", "1c", 0.5, 0.5, 0], ["Ga", "1d", 0.5, 0.5, 0.5]]}}, "notes_on_the_results": {"notes": ["DFT reaches this structure both by itself and after a learned potential has taken the relaxation's first steps. No distortion of lower symmetry was looked for, except any that an order of spins or orbitals brings, so the crystal may be unstable against one.", "The crystal's relaxation moved far from the starting structure.", "Another structure of this formula, one from Alexandria in space group P4/mmm too but with its atoms arranged differently, lies 18 meV per atom above the crystal.", "No lower state came from starting with parallel or opposed spins."]}, "run_times": {"relaxation_and_ground_state": ["The learned potential PET-MAD, first guess at the structure, which DFT may not use (4 atoms): 23 s on 4 vCPUs (AMD EPYC).", "r²SCAN single point, 11 runs: from 4 s (4 atoms, 100 k-points, spin-polarised) to 8 s (8 atoms, 256 k-points, spin-polarised, light settings) on 4 vCPUs (AMD EPYC), summing to 67 s.", "r²SCAN relaxation, 4 runs (4 atoms): from 6 s (192 k-points, 4 steps) to 13 s (432 k-points, 9 steps) on 4 vCPUs (AMD EPYC), summing to 33 s.", "r²SCAN relaxation (4 atoms, 2,560 k-points, 9 steps): 10 s on 16 vCPUs (AMD EPYC).", "r²SCAN single point with band energies (4 atoms, 588 k-points, bands at 247 k-points): 11 s on 4 vCPUs (AMD EPYC).", "Together these used 12 vCPU-minutes."]}}